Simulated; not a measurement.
{"formula": "LiCe2I6", "space_group": "P-1", "property": "band gap", "method": {"name": "HSE06, without phonons or spin–orbit coupling", "program": "dft", "known_error": "We have no test on such magnets, and in our tests on 44 magnetic insulators of 3d metals HSE06 missed the measured gap by 0.7 eV on average."}, "notes": ["The least direct gap is taken within one spin.", "Spin–orbit coupling, which is left out, splits a partly filled f shell, and may change this gap markedly.", "Coordinates of k are in the reciprocal axes of the conventional cell.", "The remaining notes are on the crystal's structure and ground state.", "r²SCAN leaves the 4f electron of trivalent Ce at the Fermi level, which can make an insulator a metal. A partly filled 4f shell has several states in r²SCAN, and a calculation can end in one that is up to 0.1 eV per atom above the lowest.", "r²SCAN+rVV10 can choose the wrong magnetic order, or give one to a crystal that really has none."], "caution": "The crystal's structure or ground state is in some doubt; see the notes after the results.", "values": {"band_gap_eV": 0.79, "gap_type": "indirect", "valence_top_at": "zone-boundary point k = (0.5, −0.5, 0)", "conduction_bottom_at": "zone-boundary point k = (0.5, 0, 0)", "least_direct_gap_eV": 0.95, "least_direct_gap_at": "zone-boundary point k = (0.5, 0, 0)", "band_gap_with_spin_orbit_eV": null}, "structure": {"cell": {"a": 8.483, "b": 8.705, "c": 11.292, "alpha": 112.44, "beta": 95.59, "gamma": 105.09}, "sites": [["Li", "2i", 0.0043, 0.2523, 0.0052], ["Ce", "2i", 0.3209, 0.753, 0.3112], ["Ce", "2i", 0.3221, 0.2222, 0.3163], ["I", "2i", 0.0271, 0.9078, 0.3037], ["I", "2i", 0.0512, 0.4153, 0.3065], ["I", "2i", 0.2586, 0.5728, 0.0103], ["I", "2i", 0.2604, 0.0714, 0.0145], ["I", "2i", 0.365, 0.9058, 0.6312], ["I", "2i", 0.387, 0.4151, 0.6398]], "relaxed_in": "r²SCAN+rVV10", "starting_structure": "a calculated one from the Alexandria database"}, "ground_state": {"method": "r²SCAN+rVV10", "program": "dft", "energy_above_hull_meV_per_atom": 48, "band_gap_eV": 0.37, "band_gap_with_spin_orbit_eV": 0.36, "magnetic_order": "ferromagnetic", "kind_of_order_is_decided_in_this_method": false}, "notes_on_the_results": {"notes": ["Both edges belong to the majority spin.", "HSE06 with spin–orbit coupling isn't set up here for magnets. The change that the coupling makes in r²SCAN+rVV10 would leave a gap of 0.78 eV, but what it does to this partly filled shell there needn't hold in HSE06.", "The remaining notes are on the crystal's structure and ground state.", "The crystal's relaxation began in space group C2/m with 9 atoms in the primitive cell, and didn't keep that symmetry.", "The magnetic order is undecided, since an order that lay near or below parallel spins in rougher runs has no final run on this structure."]}, "run_times": {"this_property": ["HSE06 single point with band energies, with its SCF unconverged, 2 runs (18 atoms, 12 k-points, bands at 7 k-points, spin-polarised): 3.4 to 7.8 min each on 32 vCPUs (Intel Xeon).", "PBEsol+U single point, 2 runs (18 atoms, 6 k-points, spin-polarised): 2.0 to 20 min each on 4 vCPUs (Intel Xeon).", "PBEsol+U search for the lowest filling of the orbitals (18 atoms, 6 k-points, spin-polarised, light settings): 3.5 min on 4 vCPUs (Intel Xeon).", "HSE06 single point with band energies (18 atoms, 12 k-points, bands at 7 k-points, spin-polarised): 26 min on 32 vCPUs (Intel Xeon).", "Together these used 22 vCPU-hours."]}}